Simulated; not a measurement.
{"formula": "C6H9F6NdO9", "space_group": "P-1", "property": "Bader charges", "method": {"name": "r²SCAN+rVV10, with Bader's analysis of the density", "program": "our DFT code", "known_error": "In our tests on ten compounds of lanthanides with 4f in the core, our DFT code's charge on the lanthanide was 0.03 to 0.08 e higher than VASP's, and no other element's differed by more."}, "notes": ["Sites are numbered by element in the order of the structure's list, and are given only where an element's atoms differ by 0.05 e or more.", "A Bader charge is not an oxidation state: in a salt it's usually smaller, and in an alloy it also counts how the atoms share the space.", "Our own script averages the atoms' charges, and gives any maximum of the density on a bond between two like atoms of a non-metal or metalloid to those atoms.", "The remaining notes are on the crystal's structure and ground state.", "Nd is calculated as trivalent, with its 4f electrons held in the core, so their moment and levels are left out. Its PAW file is pslibrary's, regenerated with an added f projector that was set by agreement with VASP.", "The gap in r²SCAN+rVV10 is usually too narrow, but the 4f levels that are left out, above all Pr's and Tb's, can really lie inside a wide gap, and make the real one narrower still."], "values": {"mean_charges_e": {"Nd": 2.39, "H": 0.47, "C": 1.48, "O": -1.27, "F": -0.68}, "charges_of_unlike_sites_e": {"H1": 0.64, "H2": 0.65, "H3": 0.62, "H4": 0.65, "H5": 0.64, "H6": 0.63, "H7": 0.14, "H8": 0.13, "H9": 0.16, "C1": 1.79, "C2": 1.18, "C3": 1.82, "C4": 1.81, "C5": 1.12, "C6": 1.15, "O1": -1.27, "O2": -1.25, "O3": -1.3, "O4": -1.27, "O5": -1.3, "O6": -1.28, "O7": -1.22, "O8": -1.29, "O9": -1.28}, "mean_basin_volumes_Å3": {"Nd": 15.7, "H": 3.0, "C": 5.1, "O": 16.0, "F": 14.9}}, "structure": {"cell": {"a": 8.286, "b": 9.267, "c": 9.291, "alpha": 66.4, "beta": 79.78, "gamma": 77.2}, "sites": [["Nd", "2i", 0.0251, 0.2421, 0.4548], ["H", "2i", 0.0648, 0.5119, 0.1396], ["H", "2i", 0.12, 0.5026, 0.8479], ["H", "2i", 0.2067, 0.1788, 0.7401], ["H", "2i", 0.0867, 0.3384, 0.7297], ["H", "2i", 0.2675, 0.382, 0.0553], ["H", "2i", 0.3125, 0.5542, 0.9606], ["H", "2i", 0.377, 0.9162, 0.1346], ["H", "2i", 0.4398, 0.5442, 0.666], ["H", "2i", 0.4409, 0.1626, 0.3631], ["C", "2i", 0.175, 0.0657, 0.2248], ["C", "2i", 0.2677, 0.0065, 0.0949], ["C", "2i", 0.287, 0.5073, 0.3883], ["C", "2i", 0.288, 0.887, 0.64], ["C", "2i", 0.4487, 0.8456, 0.7186], ["C", "2i", 0.4573, 0.5563, 0.3125], ["O", "2i", 0.0358, 0.5018, 0.7849], ["O", "2i", 0.1086, 0.2485, 0.6943], ["O", "2i", 0.0962, 0.9718, 0.3381], ["O", "2i", 0.1857, 0.2027, 0.2131], ["O", "2i", 0.193, 0.586, 0.4613], ["O", "2i", 0.2113, 0.7765, 0.6638], ["O", "2i", 0.2234, 0.4926, 0.9937], ["O", "2i", 0.2556, 0.0315, 0.5534], ["O", "2i", 0.258, 0.3924, 0.3646], ["F", "2i", 0.1642, 0.9447, 0.0457], ["F", "2i", 0.318, 0.1328, 0.9676], ["F", "2i", 0.4561, 0.7039, 0.846], ["F", "2i", 0.4471, 0.631, 0.1531], ["F", "2i", 0.4532, 0.9608, 0.774], ["F", "2i", 0.4923, 0.6653, 0.362]], "relaxed_in": "r²SCAN+rVV10", "starting_structure": "a measured one from the Crystallography Open Database"}, "ground_state": {"method": "r²SCAN+rVV10", "program": "our DFT code", "energy_above_hull_meV_per_atom": 231, "magnetic_order_without_4f_moments": "none"}, "notes_on_the_results": {"notes": ["The basins leave out 3% of the cell, where the density is under 0.001 electrons per bohr³.", "The remaining notes are on the crystal's structure and ground state.", "Its volume ends 8% smaller than in the measured structure from which it began. The calculation leaves out thermal and zero-point expansion."]}, "run_times": {"this_property": ["Our DFT code, r²SCAN+rVV10 single point with Bader charges (62 atoms, 64 k-points): 67 s on 16 vCPUs (AMD EPYC)."]}}